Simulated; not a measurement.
{"formula": "Sr2GaTaO6", "space_group": "I4/m", "property": "point defect", "of": {"defect": "N on O's site", "site": ["O", "4e", 0, 0, 0.2503]}, "method": {"name": "HSE06 supercell at one k-point, with the atoms held where r²SCAN left them after a search in PBEsol, and corrected for its size", "program": "VASP 6.6.1, with our DFT code for the band gap and the permittivities, and pydefect 0.10.1 for the correction", "known_error": "Only two deep acceptors' levels were checked, which were 0.06 and 0.13 eV deeper than measured."}, "notes": ["Each charge's spin was chosen at a k-point that splits degenerate levels, and in PBEsol unless another came close there, so a higher one may be the true one. Only the nearest neighbours are listed, so longer bonds may be left out.", "In such a compound of Ta, HSE06's gap may be too wide as well as too narrow, and the levels' depths err with it.", "The remaining notes are on the crystal's structure and ground state.", "In a wide-gap oxide of Ti, V, Nb, Ta, Mo or W, the gap in r²SCAN is typically 0 to 15% below the measured edge of absorption, by our tests.", "With spin–orbit coupling a gap in r²SCAN is usually too narrow, so it needn't be nearer the real one than the gap without."], "caution": "Some of these results are doubtful; see the notes after them.", "structure": {"cell": {"a": 5.561, "c": 7.927}, "sites": [["Sr", "4d", 0, 0.5, 0.25], ["Ga", "2a", 0, 0, 0], ["Ta", "2b", 0, 0, 0.5], ["O", "4e", 0, 0, 0.2503], ["O", "8h", 0.2222, 0.2777, 0]], "relaxed_in": "r²SCAN", "starting_structure": "a measured one from the Crystallography Open Database"}, "values": {"host_band_gap_eV": 5.66, "stable_charges": [3, 2, 0, -1], "transition_levels": [{"charges": "+3/+2", "above_valence_band_eV": 0.53, "below_conduction_band_eV": 5.14}, {"charges": "+2/0", "above_valence_band_eV": 1.57, "below_conduction_band_eV": 4.09}, {"charges": "0/-1", "above_valence_band_eV": 1.74, "below_conduction_band_eV": 3.92}]}, "ground_state": {"method": "r²SCAN", "program": "our DFT code", "energy_above_hull_meV_per_atom": 0, "magnetic_order": "none"}, "notes_on_the_results": {"notes": ["Charges from +3 to −1 were calculated, in a supercell of 60 atoms whose images lie 9.6 Å apart. There, at one mean-value k-point, away from Γ, VASP relaxed 19 defect structures with PBEsol, and then, with r²SCAN, the best at each charge that the defect held. A relaxation stops, often at its first step in the second functional, once it is predicted to gain under 4 meV more in the first or 8 meV in the second, and that gain is counted. One that runs out of steps may have up to 50 meV left. The size correction (after Kumagai and Oba) uses a static permittivity of 25 to 27 by axis. Of two sites it is on the one that is lowest at a charge of −1, by 0.08 eV in PBEsol. Its other charges were started only there, and on another site its levels may differ.", "VASP then ran HSE06 on five of the defect's structures and on the perfect cell, with the atoms held. Those are the states that were stable in r²SCAN or might become so, and the hybrid hasn't tested any other charge. The valence-band top is the perfect cell's highest level, moved by r²SCAN's step from its k-point to the true top, and the gap of 5.7 eV is HSE06's by our DFT code. These values leave out spin–orbit coupling, which narrows the ground state's gap by 0.11 eV.", "As the Fermi level rises through the gap, the defect's charge goes from +3 to +2, then 0, then −1. (+3/+2) lies 0.53 eV above the valence-band top and 5.14 eV below the conduction-band bottom. (+2/0) lies 1.57 eV above the valence-band top and 4.09 eV below the conduction-band bottom. It takes more than one electron at once (negative U), and there the charge +1 lies 0.22 eV higher. (0/−1) lies 1.74 eV above the valence-band top and 3.92 eV below the conduction-band bottom.", "Counting from the valence-band top, the study from r²SCAN's energies, in the same gap, has (+3/+2) at 0.68 eV; (+2/0) at 1.42 eV; (0/−1) at 1.80 eV.", "At a charge of −1, it has 1 Ta at 1.89 Å, 1 Ga at 1.94 Å and 4 Sr at 2.74 to 2.78 Å, where O had 1 Ga at 1.98 Å, 1 Ta at 1.98 Å and 4 Sr at 2.78 Å. At a charge of 0, with one unpaired electron and 69% of the atoms' spin on one N, it has 1 Ga at 1.97 Å, 1 Ta at 2.04 Å and 4 Sr at 2.77 to 2.87 Å, where O had 1 Ga at 1.98 Å, 1 Ta at 1.98 Å and 4 Sr at 2.78 Å. At a charge of +2, with one unpaired electron and 63% of the atoms' spin on one N, it has 1 O at 1.39 Å, 1 Ga at 2.04 Å, 1 Ta at 2.17 Å and 2 Sr at 2.77 to 2.88 Å, where O had 1 Ga at 1.98 Å, 1 Ta at 1.98 Å and 4 Sr at 2.78 Å (of which 2 Sr are now 3.02 Å away), and one O atom has moved 1.6 Å towards the defect's site. At a charge of +3, with two unpaired electrons and 80% of the atoms' spin on one N and one O, it has 1 O at 1.30 Å, 1 Ga at 2.14 Å and 2 Sr at 2.80 to 2.95 Å, where O had 1 Ga at 1.98 Å, 1 Ta at 1.98 Å and 4 Sr at 2.78 Å (of which 2 Sr are now 3.01 to 3.06 Å away and 1 Ta is now 2.28 Å away), and one O atom has moved 1.7 Å towards the defect's site.", "At a charge of +3, HSE06 leaves a force of 2.1 eV/Å, net of any in the perfect cell, on an atom, so that state might gain up to some tenths of an eV by relaxing."]}, "run_times": {"this_property": ["Our DFT code, HSE06 single point with band energies (10 atoms, 4×4×4 k-mesh, bands at 3 k-points): 24 s on 16 vCPUs (AMD EPYC).", "Our DFT code, r²SCAN single point with band energies (10 atoms, 6×6×6 k-mesh, bands at 4 k-points): 11 s on 4 vCPUs (AMD EPYC).", "Our DFT code, r²SCAN DFPT Γ-point phonons, permittivity and Born charges with their ground state (10 atoms, 4×4×4 k-mesh, further k-points of its own for the field's response): 21 s on 16 vCPUs (Intel Xeon).", "pydefect, finite-size charge corrections, 25 runs: 2 to 3 s each on 4 vCPUs (AMD EPYC), summing to 62 s.", "Its runs, timed or not, include those on the perfect crystal, and the semilocal search for the defect's structures."]}}